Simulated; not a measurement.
{"formula": "Y6Fe2Pd", "space_group": "Immm", "property": "Bader charges", "method": {"name": "r²SCAN, with Bader's analysis of the density", "program": "our DFT code", "known_error": "In our tests on over 100 crystals, our DFT code's and VASP's mean charges of an element differed by 0.01 e in the median, and by about 0.3 e at most, in perchlorates, where our DFT code's match a calculation with all the electrons."}, "notes": ["Sites are numbered by element in the order of the structure's list, and are given only where an element's atoms differ by 0.05 e or more.", "A Bader charge is not an oxidation state: in a salt it's usually smaller, and in an alloy it also counts how the atoms share the space.", "Our own script averages the atoms' charges, and gives any maximum of the density on a bond between two like atoms of a non-metal or metalloid to those atoms.", "Electrons between the atoms, as in an electride, count as an atom's unless the density has a maximum there.", "The remaining notes are on the crystal's structure and ground state.", "r²SCAN puts the magnetic metals Cr, Fe and Co too low in energy beside many of their compounds, so one that has been made can seem unstable, most of all where that element is among its competing phases.", "r²SCAN can give a metal moments that are too large, or that the real one lacks, and can choose the wrong order."], "values": {"mean_charges_e": {"Y": 1.05, "Fe": -1.83, "Pd": -2.63}, "charges_of_unlike_sites_e": {"Y1": 1.11, "Y2": 0.89, "Y3": 1.15, "Fe1": -1.74, "Fe2": -1.92, "Pd1": -2.66, "Pd2": -2.6}, "mean_basin_volumes_Å3": {"Y": 21.6, "Fe": 27.7, "Pd": 39.9}}, "structure": {"cell": {"a": 9.402, "b": 9.768, "c": 9.796}, "sites": [["Y", "8l", 0, 0.1972, 0.1824], ["Y", "8m", 0.3086, 0, 0.2534], ["Y", "8n", 0.32, 0.2622, 0], ["Fe", "4e", 0.1257, 0, 0], ["Fe", "4i", 0, 0, 0.3905], ["Pd", "2b", 0, 0.5, 0.5], ["Pd", "2d", 0.5, 0, 0.5]], "relaxed_in": "r²SCAN", "starting_structure": "a calculated one from the Alexandria database"}, "ground_state": {"method": "r²SCAN", "program": "our DFT code", "energy_above_hull_meV_per_atom": 94, "magnetic_order": "antiferromagnetic"}, "run_times": {"this_property": ["Our DFT code, r²SCAN single point with Bader charges (36 atoms, 96 k-points, spin-polarised): 5.5 min on 16 vCPUs (Intel Xeon)."]}}